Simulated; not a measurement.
{"formula": "Ti5O9", "space_group": "P-1", "property": "effective masses", "method": {"name": "r²SCAN+U without spin–orbit coupling or phonons, as the bare bands' conductivity masses, averaged over each edge's carriers at 300 K", "program": "The DFT code and BoltzTraP2 26.3.1"}, "notes": ["A carrier's mass is the harmonic mean over directions.", "The distance to the next band is the least at one k-point, among the states within 0.1 eV of the edge.", "The moments are held in their order, which a real crystal may have lost at 300 K. Another order, even of nearly the same energy, can halve or double a heavy mass.", "Values are capped at 50 mₑ. A heavier mass is only rough, and the interpolation's noise can make it far too light.", "These masses can depend strongly on the U, and with the same U two codes differed by a quarter in one of our tests. Real carriers in such a crystal may hop as small polarons, which are left out.", "The remaining notes are on the crystal's structure and ground state.", "r²SCAN+U can choose the wrong magnetic order, or give one to a crystal that really has none.", "A U can give moments to a compound with one d electron that really has none, as it does the metal SrVO₃, and VO₂, whose ions really pair."], "caution": "Some of these results are doubtful; see the notes after them.", "structure": {"cell": {"a": 5.636, "b": 7.122, "c": 8.49, "alpha": 69.95, "beta": 75.2, "gamma": 71.5}, "sites": [["Ti", "1a", 0, 0, 0], ["Ti", "1c", 0, 0.5, 0], ["Ti", "2i", 0.269, 0.1769, 0.5775], ["Ti", "2i", 0.2775, 0.6747, 0.5829], ["Ti", "2i", 0.3544, 0.648, 0.2084], ["Ti", "2i", 0.3469, 0.1473, 0.2033], ["O", "2i", 0.0062, 0.6983, 0.7608], ["O", "2i", 0.0672, 0.6974, 0.4148], ["O", "2i", 0.0917, 0.6947, 0.0838], ["O", "2i", 0.2703, 0.9555, 0.1391], ["O", "2i", 0.2908, 0.9893, 0.7904], ["O", "2i", 0.3103, 0.9772, 0.4563], ["O", "2i", 0.3792, 0.3468, 0.9819], ["O", "2i", 0.4053, 0.3487, 0.3248], ["O", "2i", 0.423, 0.3618, 0.6323]], "relaxed_in": "r²SCAN+U (U = 1.4 eV on Ti)", "starting_structure": "a calculated one from the Open Quantum Materials Database"}, "values": {"electron_mass_mₑ": 16, "electron_masses_by_direction_mₑ": {"at 13° from b": 7.7, "at 42° from the normal to the bc plane": 26, "at 30° from the normal to the ab plane": 49}, "electron_density_of_states_mass_mₑ": 14, "effective_density_of_conduction_states_at_300_K_per_cm3": 1.3e+21, "distance_to_the_next_conduction_band_of_its_spin_eV": 0.0, "hole_mass_mₑ": 37, "hole_masses_by_direction_mₑ": {"at 3° from a": 17, "at 15° from the normal to the ac plane": "over 50", "at 2° from the normal to the ab plane": "over 50"}, "hole_density_of_states_mass_mₑ": 11, "effective_density_of_valence_states_at_300_K_per_cm3": 8.9e+20, "distance_to_the_next_valence_band_of_its_spin_eV": 0.08}, "ground_state": {"method": "r²SCAN+U", "program": "dft", "energy_above_hull_meV_per_atom": 2, "magnetic_order": "antiferromagnetic"}, "notes_on_the_results": {"notes": ["Holes: 17.0 mₑ at 3° from a, 61 at 15° from the normal to the ac plane and 200 at 2° from the normal to the ab plane, with a harmonic mean of 37.5. Their density-of-states mass, with all bands and valleys, is 10.8 mₑ. At the edge's own wavevector, the next band of its spin lies 0.12 eV lower. Among the states within 0.1 eV of the edge, that vertical distance falls to about 0.08 eV.", "The gap of these bands, 0.70 eV, is well under HSE06's, 1.33, but HSE06 can overstate the gaps of such compounds, so either may be the nearer.", "The magnetic cell is twice as large as the crystal's primitive cell. That folds the bands, so the next band can be the same one, brought from another wavevector.", "A check of the slopes at some points suggests that the interpolation makes the electrons about 9% too heavy."], "on_the_method": {"known_error": "We have no test on magnets or on bands as narrow as its electrons' and holes', whose masses depend strongly on the functional and the U, and whose real carriers often hop as small polarons."}}, "run_times": {"this_property": ["r²SCAN+U single point with band energies, 6 runs (56 atoms, 70 k-points, spin-polarised): from 76 s (bands at 1 k-point) to 6.4 min (bands at 320 k-points) on 16 vCPUs (AMD EPYC), summing to 26 min.", "BoltzTraP2, band interpolation and Boltzmann transport (56 atoms, 34 bands, 553 irreducible k-points): 8 s on 4 vCPUs (Intel Xeon).", "Together these used 6.9 vCPU-hours."]}}